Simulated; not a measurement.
{"formula": "Fe3Ni", "space_group": "Pm-3n", "property": "Bader charges", "method": {"name": "r²SCAN, with Bader's analysis of the density", "program": "our DFT code", "known_error": "In our tests on over 100 crystals, our DFT code's and VASP's mean charges of an element differed by 0.01 e in the median, and by about 0.3 e at most, in perchlorates, where our DFT code's match a calculation with all the electrons."}, "notes": ["A Bader charge is not an oxidation state: in a salt it's usually smaller, and in an alloy it also counts how the atoms share the space.", "Our own script averages the atoms' charges, and gives any maximum of the density on a bond between two like atoms of a non-metal or metalloid to those atoms.", "Electrons between the atoms, as in an electride, count as an atom's unless the density has a maximum there.", "The remaining notes are on the crystal's structure and ground state.", "r²SCAN puts the magnetic metals Cr, Fe and Co too low in energy beside many of their compounds, so one that has been made can seem unstable, most of all where that element is among its competing phases.", "r²SCAN can give a metal moments that are too large, or that the real one lacks, and can choose the wrong order."], "structure": {"cell": {"a": 4.538}, "sites": [["Fe", "6c", 0.25, 0, 0.5], ["Ni", "2a", 0, 0, 0]], "relaxed_in": "r²SCAN", "starting_structure": "a calculated one from the Alexandria database"}, "values": {"mean_charges_e": {"Fe": 0.18, "Ni": -0.55}, "mean_basin_volumes_Å3": {"Fe": 11.4, "Ni": 12.7}}, "ground_state": {"method": "r²SCAN", "program": "our DFT code", "energy_above_hull_meV_per_atom": 40, "magnetic_order": "ferromagnetic"}, "notes_on_the_results": {"notes": ["The remaining notes are on the crystal's structure and ground state.", "Another structure of this formula, one built by analogy with a form of Fe₃Co, in space group P4/mmm, lies 15 meV per atom below the crystal."]}, "run_times": {"this_property": ["Our DFT code, r²SCAN single point with Bader charges (8 atoms, 11×11×11 k-mesh, spin-polarised): 42 s on 4 vCPUs (Intel Xeon)."]}}